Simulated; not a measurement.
{"material": "amorphous B₆₈N₃₂ at 3.021 g/cm³", "family": "covalent amorphous films", "design": {"base": "B", "second": "N", "second_percent": 32, "third": null, "third_percent": 0, "fourth": null, "fourth_percent": 0, "packing": 96}, "nominal_atomic_percent": {"B": 68.0, "N": 32.0}, "method": "One cell of this glass, which learned potentials quenched from the melt and DFT then relaxed. One cell's values scatter about the glass's. Springs hindered gas molecules from forming while it was hot, and where there is Si they also hinder any O from bonding to C or H. The density is an input. So fast a quench leaves far more dangling bonds than a real film has, and the composition may really crystallise or unmix. VASP then calculated the cells in r²SCAN+rVV10 at one k-point, without spin. A cell counts as relaxed if no force is over 0.15 eV/Å. A learned potential proposes how the ions follow a strain or a field, and directions in which it slides are pinned. That can leave one cell's modulus a fifth too high. The moduli are Voigt's averages, an upper bound. Neighbours are counted within 0.4 Å of the sum of their covalent radii but not across four-membered rings, and their means are over the atoms other than hydrogen. The mean bond length averages each kind of bond's median, and leaves out bonds to hydrogen. The formation energy is from the elements' crystals and molecules, whose runs had their own cutoff and k-meshes, with no correction. The electrons' responses are plain r²SCAN's. The spectrum is of independent electrons on a finer mesh, with the empty bands raised by HSE06's shift. The index is at 633 nm, from ε∞ in a finite field, with that spectrum's dispersion. A defect's absorption can pull a cell's index below √ε∞.", "check_against_measurements": {"summary": "Against measurements on deposited films, at their measured densities, this method's mean error, and its root-mean-square error in a change, were: Young's modulus 15% high and 31% (9 cases, and 4 with no value); index 31% high and 76% (10 cases, and 7 with no value); dielectric constant κ 4% low and 23% (13 cases, and 1 with no value). Over amorphous materials of all sorts, they were 1% high and 2% for 50 bond lengths, and 1% high and 13% for 53 coordination numbers. The index did no better than predicting no change. No formation energy or thermal conductivity was compared.", "properties": {"Young's modulus": {"bar": "missed, with an error in a change of 31%, against a bar of 22% and 143% for predicting no change", "least_change_taken_as_resolved": "37%"}, "dielectric constant κ": {"bar": "missed, with an error in a change of 23%, against a bar of 15% and 40% for predicting no change", "least_change_taken_as_resolved": "27%"}, "mean bond length": {"bar": "missed, with an error in a change of 2.7% among films, against a bar of 2% and 22% for predicting no change", "least_change_taken_as_resolved": "4%"}, "mean coordination number": {"bar": "missed, with an error in a change of 13% (15% among films), against a bar of 10% and 69% for predicting no change", "least_change_taken_as_resolved": "17%"}}, "failed": {"refractive index": "an error in a change of 76%, against a bar of 3.5% and 18% for predicting no change"}}, "atoms_in_the_cell": {"B": 68, "N": 32}, "density_g_per_cm3": 3.021, "youngs_modulus_gpa": 594.567, "mean_coordination": 4.5, "mean_bond_length_angstrom": 1.647, "formation_energy_ev_per_atom": -0.5, "pressure_gpa": 5.884, "bulk_modulus_gpa": 305.151, "shear_modulus_gpa": 252.951, "hse06_gap_between_levels_at_gamma_ev": 1.545, "failures": ["It gave no response to a field. Its ε∞ was very uneven or far too large, as a level in the gap can make it, and is left out."], "structure_from_the_learned_potential": {"cubic_cell_side_angstrom": 8.664, "positions_angstrom": {"B": [[7.472, 0.327, 7.799], [0.68, 2.98, 1.454], [4.825, 0.206, 6.727], [1.514, 8.105, 5.402], [5.821, 4.97, 3.056], [3.528, 1.456, 3.973], [7.376, 4.004, 6.124], [2.917, 7.873, 2.409], [6.948, 1.921, 7.416], [0.294, 1.836, 6.836], [5.047, 7.217, 3.903], [2.866, 6.966, 7.609], [3.271, 8.065, 6.289], [2.702, 0.763, 5.353], [3.62, 3.619, 2.522], [1.755, 2.53, 6.306], [0.727, 0.722, 2.769], [6.225, 7.263, 1.683], [5.562, 0.676, 5.144], [3.148, 5.334, 6.868], [7.351, 6.107, 4.617], [4.827, 2.869, 5.608], [4.779, 1.841, 6.984], [7.945, 3.948, 3.45], [5.104, 2.38, 0.77], [1.342, 2.14, 8.104], [6.007, 6.794, 6.546], [3.313, 1.051, 7.194], [5.262, 4.006, 7.636], [7.851, 7.004, 0.832], [3.565, 7.205, 0.556], [0.033, 6.005, 6.569], [1.114, 1.101, 5.419], [7.53, 8.243, 6.043], [3.452, 2.841, 6.682], [0.843, 7.605, 1.106], [7.621, 5.403, 8.588], [0.327, 0.074, 6.65], [7.249, 1.878, 2.143], [2.844, 1.46, 1.336], [7.807, 6.183, 2.316], [1.376, 5.056, 2.472], [5.651, 2.592, 3.281], [1.948, 8.169, 8.635], [1.575, 5.84, 7.232], [0.861, 4.95, 5.169], [7.123, 4.166, 1.075], [2.95, 6.02, 4.292], [8.274, 1.662, 8.563], [3.061, 3.684, 5.068], [6.003, 8.149, 7.682], [1.357, 7.498, 7.091], [3.576, 6.095, 1.831], [7.255, 8.349, 3.438], [8.187, 0.045, 0.807], [5.053, 6.229, 0.968], [0.436, 5.895, 1.071], [5.195, 5.439, 5.523], [5.903, 4.926, 0.157], [4.803, 7.79, 5.508], [5.142, 7.911, 0.473], [2.918, 3.878, 0.428], [0.762, 4.754, 8.248], [7.75, 1.818, 4.661], [0.944, 7.22, 3.908], [5.11, 0.32, 1.986], [1.456, 2.602, 3.353], [6.113, 6.53, 8.251]], "N": [[8.054, 6.991, 3.598], [1.4, 7.982, 2.635], [8.009, 4.683, 4.814], [1.433, 3.486, 0.185], [7.047, 0.439, 4.857], [5.631, 2.475, 8.042], [5.762, 1.716, 1.893], [1.639, 3.756, 5.521], [3.671, 6.803, 3.301], [0.541, 1.578, 4.147], [1.543, 5.75, 3.977], [3.64, 5.279, 5.368], [7.169, 4.798, 2.466], [2.899, 2.882, 3.69], [7.698, 2.492, 6.173], [2.428, 0.98, 8.488], [8.123, 4.803, 7.303], [7.486, 6.761, 5.954], [4.959, 1.839, 4.397], [5.744, 4.09, 6.106], [7.943, 0.564, 2.299], [3.62, 0.566, 2.4], [2.825, 4.793, 1.82], [0.662, 3.772, 2.784], [5.86, 5.898, 4.207], [3.704, 2.752, 1.136], [3.637, 4.125, 7.659], [4.961, 3.88, 3.009], [7.881, 2.74, 1.04], [7.158, 2.64, 3.536], [1.493, 1.785, 1.991], [5.881, 8.033, 2.923]]}}, "structure_relaxed_by_dft": {"cubic_cell_side_angstrom": 8.664, "positions_angstrom": {"B": [[7.492, 0.326, 7.781], [0.683, 2.987, 1.457], [4.858, 0.046, 6.747], [1.208, 8.081, 5.398], [5.789, 5.037, 3.044], [3.555, 1.429, 3.878], [7.362, 3.969, 6.093], [2.903, 7.859, 2.456], [6.971, 1.91, 7.412], [0.325, 1.867, 6.841], [4.989, 7.243, 3.914], [2.911, 6.921, 7.606], [3.291, 8.13, 6.407], [2.761, 0.522, 5.214], [3.629, 3.626, 2.536], [1.796, 2.574, 6.313], [0.725, 0.732, 2.765], [6.194, 7.192, 1.698], [5.586, 0.796, 5.229], [3.184, 5.363, 6.92], [7.305, 6.11, 4.625], [4.867, 2.832, 5.6], [4.843, 1.763, 6.967], [7.937, 3.954, 3.453], [5.115, 2.389, 0.767], [1.395, 2.171, 8.093], [6.041, 6.697, 6.654], [3.377, 0.995, 7.286], [5.295, 3.998, 7.626], [7.828, 7.009, 0.837], [3.581, 7.141, 0.543], [8.64, 5.947, 6.596], [1.223, 1.123, 5.391], [7.723, 8.231, 5.886], [3.472, 2.811, 6.695], [0.881, 7.601, 1.114], [7.63, 5.405, 8.586], [0.357, 0.131, 6.678], [7.25, 1.874, 2.145], [2.841, 1.465, 1.342], [7.843, 6.141, 2.316], [1.363, 5.064, 2.481], [5.66, 2.626, 3.271], [1.878, 8.187, 8.571], [1.516, 5.886, 7.129], [0.831, 4.955, 5.166], [7.115, 4.149, 1.101], [2.931, 5.992, 4.307], [8.303, 1.659, 8.578], [2.997, 3.687, 5.07], [6.048, 8.078, 7.706], [1.485, 7.573, 7.019], [3.562, 6.095, 1.872], [7.224, 8.345, 3.405], [8.244, 0.082, 0.795], [5.057, 6.154, 1.031], [0.418, 5.914, 1.076], [5.193, 5.465, 5.598], [5.935, 4.951, 0.14], [4.418, 8.169, 5.22], [5.097, 7.929, 0.456], [2.934, 3.87, 0.43], [0.767, 4.743, 8.19], [7.774, 1.814, 4.652], [0.865, 7.207, 3.903], [5.105, 0.308, 1.948], [1.455, 2.626, 3.367], [6.265, 6.615, 8.527]], "N": [[8.011, 6.971, 3.581], [1.386, 7.987, 2.646], [7.973, 4.694, 4.812], [1.444, 3.5, 0.186], [7.061, 0.44, 4.842], [5.664, 2.474, 8.026], [5.758, 1.723, 1.892], [1.589, 3.76, 5.489], [3.643, 6.775, 3.295], [0.572, 1.581, 4.154], [1.515, 5.767, 3.989], [3.617, 5.255, 5.389], [7.159, 4.809, 2.476], [2.901, 2.872, 3.693], [7.718, 2.481, 6.151], [2.462, 0.988, 8.52], [8.094, 4.754, 7.302], [7.456, 6.777, 5.988], [4.957, 1.883, 4.379], [5.747, 4.054, 6.088], [7.938, 0.564, 2.292], [3.618, 0.563, 2.399], [2.804, 4.8, 1.845], [0.658, 3.782, 2.793], [5.817, 5.946, 4.247], [3.712, 2.752, 1.142], [3.675, 4.099, 7.67], [4.97, 3.905, 3.01], [7.883, 2.746, 1.038], [7.169, 2.64, 3.534], [1.492, 1.796, 1.997], [5.858, 8.017, 2.908]]}}, "run_times": ["melt and quenches on learned NEPs in LAMMPS, and an anneal on PET-MAD-S 1.6, 6 runs (100 atoms): 4,889 to 7,461 s each on 4 vCPUs (AMD EPYC).", "r²SCAN+rVV10 relaxation in VASP, 4 runs (100 atoms): 348 to 766 s each on 16 vCPUs (AMD EPYC, Intel Xeon).", "r²SCAN response to a field in VASP, 2 runs (100 atoms): 592 to 1,301 s each on 16 vCPUs (AMD EPYC, Intel Xeon).", "r²SCAN+rVV10 force constants in VASP, 2 runs (100 atoms): 586 to 637 s each on 16 vCPUs (AMD EPYC).", "r²SCAN+rVV10 elastic constants in VASP, 3 runs (100 atoms): 423 to 1,035 s each on 16 vCPUs (AMD EPYC, Intel Xeon).", "HSE06 levels in VASP, 3 runs (100 atoms): 49 to 71 s each on 16 vCPUs (AMD EPYC).", "r²SCAN optical spectrum in VASP, 3 runs (100 atoms): 169 to 326 s each on 16 vCPUs (AMD EPYC, Intel Xeon).", "r²SCAN response to a field in VASP, with no result: 3,509 s on 16 vCPUs (AMD EPYC).", "r²SCAN+rVV10 elastic constants in VASP, with no result: 351 s on 16 vCPUs (AMD EPYC)."]}